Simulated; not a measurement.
{"formula": "Sc4NSe2S", "space_group": "P2/m", "property": "electric field gradients and quadrupole couplings", "method": {"name": "r²SCAN", "program": "dft", "known_error": "In our tests on 74 crystals, 83 quadrupole couplings of various elements lay typically 10% from the measured ones, and within 25% four times in five, though small ones can be far off."}, "notes": ["The gradients are for atoms at rest. Vzz is the tensor's principal value of largest size. A coupling is the size of eQVzz/h, for the isotope's tabulated quadrupole moment Q (Stone, IAEA, INDC(NDS)-0833, 2021). A site's number counts its element's sites in the structure's order."], "caution": "Some of these results are doubtful; see the notes after them.", "structure": {"cell": {"a": 6.301, "b": 3.584, "c": 6.467, "beta": 108.63}, "sites": [["Sc", "2m", 0.2301, 0, 0.794], ["Sc", "2n", 0.2089, 0.5, 0.1998], ["N", "1a", 0, 0, 0], ["Se", "1f", 0, 0.5, 0.5], ["Se", "1g", 0.5, 0, 0.5], ["S", "1e", 0.5, 0.5, 0]], "relaxed_in": "r²SCAN", "starting_structure": "a calculated one from the Alexandria database"}, "values": {"sites": {"Sc1": {"Vzz_1e21_V_per_m2": 0.96, "asymmetry": 0.74, "Vzz_axis": "at 84° to its shortest bond (to N)", "isotope": "45Sc", "quadrupole_coupling_size_MHz": 5.13, "highest_NQR_line_MHz": 1.03}, "Sc2": {"Vzz_1e21_V_per_m2": -0.11, "asymmetry": 0.56, "Vzz_axis": "along b", "isotope": "45Sc", "quadrupole_coupling_size_MHz": 0.583, "highest_NQR_line_MHz": 0.121}, "N": {"Vzz_1e21_V_per_m2": -0.86, "asymmetry": 0.65, "isotope": "14N", "quadrupole_coupling_size_MHz": 0.426, "highest_NQR_line_MHz": 0.388}, "Se1": {"Vzz_1e21_V_per_m2": 6.27, "asymmetry": 0.65}, "Se2": {"Vzz_1e21_V_per_m2": 5.26, "asymmetry": 0.73}, "S": {"Vzz_1e21_V_per_m2": 1.72, "asymmetry": 0.97, "isotope": "33S", "quadrupole_coupling_size_MHz": 2.89, "highest_NQR_line_MHz": 1.65}}}, "ground_state": {"method": "r²SCAN", "program": "dft", "energy_above_hull_meV_per_atom": 101, "magnetic_order": "none"}, "notes_on_the_results": {"notes": ["At Sc2, a coarser mesh of k-points changes the gradient by 7%.", "At N, Se1, Se2 and S, a coarser mesh of k-points may change the gradient by up to a quarter, or by 0.04 × 10²¹ V/m² where it is small.", "Where the asymmetry is near 1, Vzz's sign and axis say little."]}, "run_times": {"this_property": ["r²SCAN single point with electric field gradients, 2 runs (8 atoms): 20 s (1,296 k-points) and 24 s (2,904 k-points) on 16 vCPUs (AMD EPYC)."]}}